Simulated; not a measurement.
{"formula": "TiCu5Sn2", "space_group": "P4/mmm", "property": "relaxed structure and formation energy", "method": {"name": "r²SCAN", "program": "dft", "known_error": "On alloys and other crystals with few anions or none in our tests, it missed measured formation enthalpies by 0.05 eV per atom and volumes by 1.5% on average. Its competing phases and elements may have used any of our builds. Put on one zero, their energies agreed within 0.13 meV per atom in nine of ten, but about one magnetic run in fifty ended in another state."}, "notes": ["The values with spin–orbit coupling rest on a further run, with no atom moved. All the others leave it out.", "The hull is built from a list of measured and predicted phases of these elements, in the same method. Most of those were relaxed by a learned potential and then loosely by DFT, which in a few left the potential's cell as it was.", "In our tests the cohesive energies of 22 transition metals missed by 0.4 eV per atom on average, and a compound carries its elements' errors in proportion.", "The states at the Fermi level are averaged over about 0.1 eV.", "A label such as Cu1 counts that element's sites, in the structure's order.", "The formation energy is relative to ω-Ti (lower in r²SCAN than its usual form), fcc Cu and grey Sn.", "Our list of phases has no other structure of this formula, so none was compared.", "r²SCAN puts grey tin, the reference for Sn, about 0.1 eV per atom too far below white tin, the metal (against the real difference in Mehl et al., arXiv:2010.07168). So a metal's formation energy can be about 0.1 eV too high for each Sn atom, as our fit to measured intermetallics also finds, with a wide scatter. That changes its energy above the hull only where elemental Sn is a competing phase."], "values": {"formation_energy_eV_per_atom": -0.022, "energy_above_hull_meV_per_atom": 72, "cohesive_energy_eV_per_atom": 3.86, "band_gap_eV": 0.0, "states_at_fermi_level_per_eV_per_atom": 0.32, "unenhanced_sommerfeld_coefficient_mJ_per_K2_per_mol_of_atoms": 0.76, "density_g_per_cm3": 8.56, "volume_Å3_per_atom": 14.62, "magnetic_order": "none", "formation_energy_with_spin_orbit_eV_per_atom": -0.021, "band_gap_with_spin_orbit_eV": 0.0, "states_at_fermi_level_with_spin_orbit_per_eV_per_atom": 0.32, "dimensions_of_bonding": 3, "is_polar": false, "nearest_neighbours_Å": {"Cu–Cu": 2.63, "Cu–Sn": 2.63, "Ti–Cu": 2.74}, "neighbours": {"Ti": "8 Cu at 2.74 Å and 4 Sn at 2.93 Å [cuboctahedron]", "Cu1": "8 Cu at 2.63 Å and 4 Sn at 2.93 Å [distorted cuboctahedron]", "Cu2": "6 Cu (2 at 2.63 and 4 at 2.93 Å), 4 Sn (2 at 2.63 and 2 at 2.74 Å) and 2 Ti at 2.74 Å", "Sn1": "12 Cu (8 at 2.63 and 4 at 2.93 Å) [distorted cuboctahedron]", "Sn2": "8 Cu at 2.74 Å and 4 Ti at 2.93 Å [cuboctahedron]"}, "lowest_mixture_of_other_formulas": [{"formula": "Cu", "share_of_atoms": 0.625}, {"formula": "Ti2Sn3", "space_group": "Cmce", "share_of_atoms": 0.312, "formation_energy_eV_per_atom": -0.303, "structure_is_from": "the Materials Project"}, {"formula": "Sn", "share_of_atoms": 0.062}], "energy_above_that_mixture_meV_per_atom": 72}, "structure": {"cell": {"a": 4.138, "c": 6.833}, "sites": [["Ti", "1a", 0, 0, 0], ["Cu", "1d", 0.5, 0.5, 0.5], ["Cu", "4i", 0, 0.5, 0.2625], ["Sn", "1b", 0, 0, 0.5], ["Sn", "1c", 0.5, 0.5, 0]], "relaxed_in": "r²SCAN", "before_relaxation": {"source": "a calculated one from the Open Quantum Materials Database", "space_group": "P4/mmm", "cell": {"a": 4.268, "c": 6.505}, "sites": [["Ti", "1a", 0, 0, 0], ["Cu", "1d", 0.5, 0.5, 0.5], ["Cu", "4i", 0, 0.5, 0.2635], ["Sn", "1b", 0, 0, 0.5], ["Sn", "1c", 0.5, 0.5, 0]]}}, "notes_on_the_results": {"notes": ["DFT reaches this structure both by itself and after a learned potential has taken the relaxation's first steps. No distortion of lower symmetry was looked for, except any that an order of spins or orbitals brings, so the crystal may be unstable against one.", "No lower state came from starting with parallel or opposed spins."]}, "run_times": {"relaxation_and_ground_state": ["The learned potential PET-MAD, first guess at the structure, which DFT may not use (8 atoms): 11 s on 4 vCPUs (AMD EPYC).", "r²SCAN single point, 11 runs: from 7 s (8 atoms, 294 k-points, light settings) to 26 s (16 atoms, 144 k-points, spin-polarised, light settings) on 4 vCPUs (AMD EPYC), summing to 2.7 min.", "r²SCAN single point (16 atoms, 144 k-points, spin-polarised, light settings): 13 s on 16 vCPUs (AMD EPYC).", "r²SCAN relaxation, 2 runs (8 atoms): 12 s (128 k-points, 4 steps) and 20 s (384 k-points, 6 steps) on 4 vCPUs (AMD EPYC).", "r²SCAN single point with band energies (8 atoms, 384 k-points, bands at 186 k-points): 18 s on 4 vCPUs (AMD EPYC).", "r²SCAN single point with density of states (8 atoms, 245 k-points, 1,960-point k-mesh for the density of states): 16 s on 4 vCPUs (AMD EPYC).", "r²SCAN+SOC single point with density of states (8 atoms, 245 k-points, 1,960-point k-mesh for the density of states): 24 s on 16 vCPUs (AMD EPYC).", "Together these used 26 vCPU-minutes."]}}